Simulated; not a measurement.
{"material": "amorphous Ta₁O₁.₅₂N₀.₆₅ on 4H-SiC", "family": "amorphous insulators on GaN and silicon carbide", "design": {"channel": "4H-SiC", "host": "Ta", "guest": null, "share": 0.3, "nitrogen": 0.3}, "what": "band alignment of amorphous Ta₁O₁.₅₂N₀.₆₅ on 4H-SiC(0001)", "method": "The line-up is the mean of 10 stacks in r²SCAN, and the insulator's edges are the median of 6 vibrating cells in dielectric-dependent PBE0. All were quenched with the learned potential PET-MAD. The channel's edges are HSE06's, with spin–orbit coupling. The code is our DFT code, but for the channel's lattice and spin–orbit shift and the permittivity, which are VASP's. The interfaces are abrupt, with no interlayer. A stack has a gap if r²SCAN gives it over 0.3 eV at its one k-point. The others are averaged in, and the barriers are unsound if they are the majority. The optical permittivity is from r²SCAN in VASP.", "check_against_measurements": {"summary": "Barriers for holes were compared with 18 photoemission values from three groups, mostly of simple oxides on GaN. A change of insulator within one group's values was 0.63 eV off, against 1.03 eV for predicting no change, but among the metal oxides alone it was hardly better than predicting no change. Barriers for electrons failed the same check (1.6 eV off, no better than no change), and oxynitrides, the interface's own dipole and the other properties are unchecked.", "properties": {"barrier for holes": {"bar": "missed, with an error in a change of 0.63 eV, where 0.5 was allowed and predicting no change gives 1.03", "least_change_taken_as_resolved": "0.65 eV"}}, "failed": {"barrier for electrons": "an error in a change of 1.63 eV, against a bar of 0.50 and 1.60 for predicting no change"}}, "known_limit": "Against 12 measured cases on GaN and SiC, ten of this method's conduction edges were within about 0.8 eV, as often high as low. MgO's was about 3 eV too low, and that of an oxide of Al and Ti 1.5 eV too high. So a change in the barrier for electrons between insulators was no better than predicting none.", "caveats": ["By our own rule, a cell is partly crystallised if its cations' strongest Bragg peak is over half a perfect crystal's. Glassy ones have 0.15 to 0.4 of it, and some lie between.", "The hybrid's gaps of these glasses can miss those of real films by about 2 eV either way. Silica's is 9.9 eV against a measured 8.9 (Afanas'ev and Stesmans, 2000), and MgO's barriers on GaN are 2.3 eV for holes and 0.1 for electrons, against a measured 1.2 and 2.8 (Supardan and colleagues, 2019)."], "percent_of_stacks_with_a_gap": 100.0, "channel_gap_ev": 3.137, "values": {"electron_barrier_ev": -0.28, "hole_barrier_ev": 0.957, "insulator_gap_ev": 3.814, "density_g_cm3": 7.72, "optical_permittivity": 5.346}, "standard_errors_of_sampling": {"electron_barrier_ev": 0.102, "hole_barrier_ev": 0.087, "insulator_gap_ev": 0.124, "density_g_cm3": 0.196, "optical_permittivity": 0.179}, "partly_crystallised_but_counted_with_the_rest": {"stacks": "0 of 10", "cells_of_the_glass": "0 of 6"}, "definitions": "The barrier for holes is the channel's valence edge less the insulator's, and that for electrons is the insulator's conduction edge less the channel's. By our own rule, the glass's valence edge passes over one filled level for every 20 anions, which in oxides usually puts it 0.2 to 0.7 eV under the highest, and with nitrogen can put it further. Its conduction edge passes over up to as many empty levels that are spread over fewer than ten atoms.", "run_times": ["r²SCAN and HSE06 on the channel's crystal in our DFT code (8 atoms): 8 s on 16 vCPUs (Intel Xeon).", "melt, quench and vibrations of the glass with PET-MAD, 6 runs (98 atoms): 1,614 to 2,679 s each on 4 vCPUs (AMD EPYC).", "r²SCAN relaxation of the glass in our DFT code, 6 runs (98 atoms): 198 to 735 s each on 16 vCPUs (AMD EPYC, Intel Xeon).", "levels of the glass in our DFT code, once with HSE06 and twice with dielectric-dependent PBE0, 6 runs (98 atoms): 195 to 745 s each on 16 vCPUs (AMD EPYC, Intel Xeon).", "melt and quench of the insulator on the channel with PET-MAD, 10 runs (274 atoms): 684 to 1,624 s each on 16 vCPUs (AMD EPYC, Intel Xeon).", "r²SCAN relaxation of the stack in our DFT code, 10 runs (370 atoms): 190 to 437 s each on 16 vCPUs (AMD EPYC, Intel Xeon)."]}